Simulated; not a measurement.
{"formula": "BiScS3", "space_group": "P2_1/m", "property": "point defect", "of": {"defect": "interstitial H"}, "method": {"name": "r²SCAN+rVV10 supercell at one k-point, searched from several starting structures in PBEsol, corrected for its size, and set against HSE06's band edges", "program": "VASP 6.6.1, with our DFT code for the band edges and the permittivity, and pydefect 0.10.1 for the correction", "known_error": "Hydrogen's levels were 0.07 eV from measured ones on average in eight semiconductors; formation energies were 0.5 eV off for Schottky and Frenkel pairs, nearly all in halides, and a like calculation of neutral oxygen vacancies was 0.8 eV off."}, "notes": ["Charges from +1 to −1 were calculated, in a supercell of 50 atoms whose images lie 10.0 Å apart. There, at one mean-value k-point, away from Γ, VASP relaxed eleven defect structures with PBEsol, and then, with r²SCAN+rVV10, the best at each charge that the defect held. A relaxation stops, often at its first step in the second functional, once it is predicted to gain under 4 meV more in the first or 8 meV in the second, and that gain is counted. One that runs out of steps may have up to 50 meV left. The size correction (after Kumagai and Oba) uses a static permittivity of 13 to 47 by axis.", "H₂ is taken as no richer than at 1000 K and 1 bar, and all else is at 0 K. Steam and hydrogen's other gaseous compounds are counted only as solids at 0 K, so in a crystal that hydrogen reduces easily the true formation energy is higher.", "Only its likeliest places were calculated, so a lower one may have been missed. Only the nearest neighbours are listed, so longer bonds may be left out.", "The remaining notes are on the crystal's structure and ground state.", "Without spin–orbit coupling, the gap in r²SCAN+rVV10 of a compound of Pb, Bi or Po can be far wider than the real one, as it is in PbTe and Bi₂Te₃.", "With spin–orbit coupling a gap in r²SCAN+rVV10 is usually too narrow, so it needn't be nearer the real one than the gap without."], "values": {"host_band_gap_eV": 1.81, "stable_charges": [1, -1], "transition_levels": [{"charges": "+1/-1", "above_valence_band_eV": 1.48, "below_conduction_band_eV": 0.33}], "formation_energy_with_fermi_level_at_valence_band_top_eV": {"+1": 0.01, "-1": 2.96}, "formation_energy_with_fermi_level_in_mid_gap_eV": 0.91, "growth_for_these_energies": {"favours_the_defect": "most", "chemical_potentials_from_elements_at_0_K_eV": {"H": -0.71}, "in_equilibrium_with": ["H₂ gas at 1000 K and 1 bar"]}}, "structure": {"cell": {"a": 6.365, "b": 3.831, "c": 10.6, "beta": 103.85}, "sites": [["Bi", "2e", 0.1316, 0.25, 0.1599], ["Sc", "2e", 0.2622, 0.25, 0.5174], ["S", "2e", 0.5184, 0.25, 0.3557], ["S", "2e", 0.7262, 0.25, 0.9698], ["S", "2e", 0.9536, 0.25, 0.6301]], "relaxed_in": "r²SCAN+rVV10", "starting_structure": "a calculated one from the Alexandria database"}, "ground_state": {"method": "r²SCAN+rVV10", "program": "our DFT code", "energy_above_hull_meV_per_atom": 50, "magnetic_order": "none"}, "notes_on_the_results": {"notes": ["Aligned by the mean electrostatic potential, HSE06's valence-band top lies 0.22 eV below r²SCAN+rVV10's, and its conduction-band bottom 0.24 eV above r²SCAN+rVV10's, whose gap is 1.35 eV with the supercell's settings. These values leave out spin–orbit coupling, which narrows the ground state's gap by 0.29 eV. Unless it is said below, a deep level stays put while those edges move, so its depth changes by that edge's shift.", "The level (+1/−1) takes more than one electron at once (negative U), and there the charge 0 lies 0.32 eV higher by a hydrogen-like estimate.", "At a charge of +1, it has 1 S at 1.37 Å. At a charge of −1, it has 2 Bi at 2.08 to 2.12 Å."]}, "run_times": {"this_property": ["Our DFT code, r²SCAN single point, 2 runs (10 atoms): 9 s (36 k-points) and 20 s (150 k-points) on 4 vCPUs (AMD EPYC).", "Our DFT code, r²SCAN single point with band energies (10 atoms, 36 k-points, bands at 101 k-points): 8 s on 16 vCPUs (AMD EPYC).", "Our DFT code, r²SCAN single point with band energies, 2 runs (10 atoms, 36 k-points): 10 s (bands at 24 k-points) and 13 s (bands at 10 k-points) on 4 vCPUs (AMD EPYC).", "Our DFT code, HSE06 single point with band energies (10 atoms, 60 k-points, bands at 1 k-point): 2.0 min on 16 vCPUs (AMD EPYC).", "Our DFT code, r²SCAN single point with band energies (10 atoms, 80 k-points, bands at 4 k-points): 11 s on 4 vCPUs (AMD EPYC).", "Our DFT code, r²SCAN DFPT Γ-point phonons, permittivity and Born charges with their ground state (10 atoms, 60 k-points, further k-points of its own for the field's response): 32 s on 16 vCPUs (AMD EPYC).", "pydefect, finite-size charge corrections, 11 runs: 2 to 3 s each on 4 vCPUs (AMD EPYC), summing to 32 s.", "Its runs, timed or not, include those on the perfect crystal, and any on an element, but not those behind its hull of competing phases."]}}